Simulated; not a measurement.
{"formula": "Ag2TeSe3", "space_group": "Cc", "property": "Seebeck coefficient against doping and temperature", "of": {"carriers": "holes"}, "method": {"name": "Boltzmann equation at a constant relaxation time, on HSE06's bands with spin–orbit coupling, as our own script fitted them to its levels and r²SCAN's", "program": "The DFT code and BoltzTraP2 26.3.1", "known_error": "In our tests on five undoped semimetals at 300 K, it had the wrong sign in two, and missed the measured coefficients by 8 to 79 μV/K, while it gave another, Fe₂VAl, a false gap of about 1 eV. In later tests with the DFT code on ScAs and WSi₂, whose bands overlap by over 1 eV, it had the right signs, and missed their small coefficients by up to 7 μV/K. Our only test on a doped crystal whose bands overlap by over 0.1 eV in r²SCAN was Cu₃SbSe₄, which is really a semiconductor, and there it missed measured coefficients by up to 370 μV/K."}, "notes": ["BoltzTraP2 interpolated the bands from 749 k-points that symmetry leaves distinct, and misses further points near the edges by about 12 meV.", "Each mass is that of one parabolic band with as many holes and the same conductivity or Seebeck coefficient. Those are of the holes alone, and count the undoped crystal's own among them.", "The values without an axis are for grains of all orientations side by side. In so low a symmetry the axes are the conductivity's principal ones, which are found anew at each doping and temperature.", "While one sign of carrier conducts, the coefficient depends on how the relaxation time changes with energy, and not on its length. The second set of values has scattering in proportion to the density of states, which in doped crystals missed measurements by more, nearly always falling short, and sometimes had the wrong sign.", "Doping only moves the Fermi level in the static crystal's bands, which is crude at 10²¹ per cm³. Phonon drag and polarons are left out, and whether the crystal can be so doped or so heated isn't calculated.", "The remaining notes are on the crystal's structure and ground state.", "r²SCAN+rVV10 puts Cu's and Ag's filled d levels too high, so such a compound's gap is typically 0.6 to 1.1 eV too narrow, and can close."], "caution": "Some of these results are doubtful; see the notes after them.", "values": {"seebeck_coefficient_microvolt_per_K": null}, "structure": {"cell": {"a": 6.919, "b": 12.022, "c": 7.983, "beta": 124.62}, "sites": [["Ag", "4a", 0, 0.003, 0], ["Ag", "4a", -0.0092, 0.3349, 0.5084], ["Te", "4a", 0.0079, 0.33, 0.014], ["Se", "4a", 0.4813, 0.3443, 0.2291], ["Se", "4a", 0.4883, -0.0056, 0.2264], ["Se", "4a", 0.4897, 0.3229, 0.7483]], "relaxed_in": "r²SCAN+rVV10", "starting_structure": "a calculated one from the Alexandria database"}, "ground_state": {"method": "r²SCAN+rVV10", "program": "dft", "energy_above_hull_meV_per_atom": 4, "magnetic_order": "none"}, "notes_on_the_results": {"notes": ["The interpolation misses further points near the edges by about 12 meV, which is more than our check allows. So the figures are only a guide, and aren't counted as this crystal's values.", "The bands are r²SCAN's, corrected by a fit to HSE06's own levels at 63 k-points. Near the edges the fit misses a point that is left out of it by about 29 meV, on average.", "The bands have a gap of 0.05 eV, against an overlap of 0.14 eV in r²SCAN with spin–orbit coupling. A narrow gap or an overlap can change much with the method, and these results with it. HSE06 was made self-consistent on a thin k-mesh, which can widen a narrow gap by about 0.05 eV.", "Within 0.3 eV of their top, the valence bands have maxima at a point near k = (0, 0.86, 0) (2 valleys, in one spin–orbit branch), at a point near k = (0, 0.89, 0) (2 valleys, in one spin–orbit branch, 0.09 eV lower), at a point near k = (0.14, 0, −0.25) (2 valleys, in one spin–orbit branch, 0.16 eV lower), at a point near k = (0.14, 0, −0.25) (2 valleys, in one spin–orbit branch, 0.21 eV lower) and further off at other points. Here k is in the reciprocal axes of the conventional cell. Near the conduction band's bottom the fit misses one of HSE06's own levels by 29 meV. Valleys with a barrier of under 15 meV between them count as one. Where the coupling parts the spins, a valley that is named for a point may lie beside it.", "If the real crystal has a gap, even HSE06 may leave it too narrow or closed, since the structure was relaxed without one, which can move the bonds that set it.", "The undoped crystal's own electrons and holes change the coefficient by 10 μV/K or more up to 10¹⁸ per cm³ at 300 K, up to 10²⁰ at 600 K and up to 10²⁰ at 900 K, and the second set's often at heavier doping and lower temperature too. Those values, of which some even have their sign reversed, hang on the gap, and on giving electrons and holes the same relaxation time.", "The undoped values hang on the gap, and the coefficient above all on the assumption that electrons and holes have the same relaxation time. At 300, 600 and 900 K the two sets disagree even in its sign, so the bands alone don't settle it.", "The highest power factor is sought among the dopings of 10¹⁷ to 10²¹ per cm³ that give the coefficient the carriers' own sign, and leave the Fermi level within 0.5 eV of the gap. At 300 K its coefficient is under 100 μV/K in size, so the carriers' own conduction of heat would leave a poor thermoelectric.", "The remaining notes are on the crystal's structure and ground state.", "The crystal's relaxation moved far from the starting structure."]}, "run_times": {"this_property": ["r²SCAN single point (12 atoms, 36 k-points): 26 s on 4 vCPUs (Intel Xeon).", "r²SCAN single point (12 atoms, 7×7×7 k-mesh): 39 s on 16 vCPUs (Intel Xeon).", "r²SCAN single point with band energies, 3 runs (12 atoms, 192 k-points): from 13 s (bands at 30 k-points) to 68 s (bands at 272 k-points) on 16 vCPUs, summing to 2.0 min.", "r²SCAN+SOC single point with band energies, 18 runs (12 atoms, 6×6×6 k-mesh): from 73 s (bands at 20 k-points) to 3.6 min (bands at 74 k-points) on 16 vCPUs (Intel Xeon), summing to 41 min.", "Gaussian-process model of a hybrid's correction to the bands, 5 runs: 4 to 8 s each on 4 vCPUs (AMD EPYC), summing to 29 s.", "HSE06+SOC single point with band energies, 9 runs (12 atoms, 20 k-points, bands at 6 k-points, light settings): 2.8 to 4.4 min each on 32 vCPUs (Intel Xeon), summing to 35 min.", "BoltzTraP2, band interpolation and Boltzmann transport (12 atoms, 14 bands, 749 irreducible k-points): 50 s on 4 vCPUs (AMD EPYC).", "BoltzTraP2, band interpolation and search for valleys (12 atoms, 14 bands, 749 irreducible k-points): 40 s on 4 vCPUs (AMD EPYC).", "Together these used 31 vCPU-hours."]}}